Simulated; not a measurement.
{"formula": "AgNi(O2)2", "space_group": "P-1", "property": "magnetic moments under pressure", "method": {"name": "r²SCAN+U (U = 2.4 eV on Ni), from cells of slightly less and more volume with the shape and atoms relaxed, at 0 K", "program": "dft", "known_error": "In our tests of r²SCAN on three strongly magnetic metals, the net moment's fall with pressure was within 12% of the measured one in two of them, but three times too small in YFe₂, and in 29 crystals whose d ln m/d ln V was 1 or more, another meta-GGA found no magnetic order in half, and typically differed by a factor of two in the rest."}, "notes": ["The remaining notes are on the crystal's structure and ground state.", "r²SCAN+U can choose the wrong magnetic order, or give one to a crystal that really has none."], "caution": "The crystal's structure or ground state is in some doubt; see the notes after the results.", "values": {"log_moment_slope_with_log_volume": 0.22, "hydrostatic_bulk_modulus_GPa": 126}, "structure": {"cell": {"a": 4.973, "b": 4.996, "c": 5.866, "alpha": 74.03, "beta": 67.68, "gamma": 89.39}, "sites": [["Ag", "2i", 0.0975, 0.3727, 0.2441], ["Ni", "2i", 0.4054, 0.1205, 0.7474], ["O", "2i", 0.0221, 0.2178, 0.7178], ["O", "2i", 0.2326, 0.9809, 0.1492], ["O", "2i", 0.3702, 0.7521, 0.6484], ["O", "2i", 0.4709, 0.5102, 0.7756]], "relaxed_in": "r²SCAN+U (U = 2.4 eV on Ni)", "starting_structure": "a calculated one from the Alexandria database"}, "ground_state": {"method": "r²SCAN+U", "program": "dft", "energy_above_hull_meV_per_atom": 158, "magnetic_order": "antiferromagnetic"}, "notes_on_the_results": {"notes": ["With 2% less and more volume (steps of 0.02 in ln V), and the shape and atoms relaxed, in the same magnetic order, the pressure changes by +2.65 and −2.39 GPa, which is a bulk modulus of 126 GPa. Each 1% of volume changes a by 0.25%, b by 0.24% and c by 0.49%, and the angles too.", "The integral of the spin density's size, which is 0.34 μB per atom, changes by −0.44% when squeezed and by +0.43% when stretched, so d ln m/d ln V is 0.22.", "The remaining notes are on the crystal's structure and ground state.", "The crystal comes out as a metal with its U, which suits insulators: a U favours moments, and an order of charges or orbitals that would open a gap can be missed."]}, "run_times": {"this_property": ["r²SCAN+U relaxation in a fixed cell, 9 runs (12 atoms, 720 k-points, spin-polarised): from 1.8 min (2 steps) to 3.6 min (4 steps) on 16 vCPUs, summing to 25 min."]}}